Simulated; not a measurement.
{"formula": "CeY3N4", "space_group": "Cmmm", "property": "relaxed structure and formation energy", "method": {"name": "r²SCAN", "program": "dft", "known_error": "On compounds other than oxides and halides in our tests, it missed measured formation enthalpies by 0.06 eV per atom and volumes by 1.6% on average. Its competing phases and elements may have used any of our builds. Put on one zero, their energies agreed within 0.13 meV per atom in nine of ten, but about one magnetic run in fifty ended in another state."}, "notes": ["A learned potential took the relaxation's first steps, and DFT finished it. No distortion of lower symmetry was looked for, except any that an order of spins or orbitals brings, so the crystal may be unstable against one.", "The hull is built from a list of measured and predicted phases of these elements, in the same method. Most of those were relaxed by a learned potential and then loosely by DFT, which in a few left the potential's cell as it was.", "In our tests the cohesive energies of 22 transition metals missed by 0.4 eV per atom on average, and a compound carries its elements' errors in proportion.", "The states at the Fermi level are averaged over about 0.1 eV.", "A label such as Y1 counts that element's sites, in the structure's order.", "The formation energy is relative to fcc Ce, hcp Y (ferromagnetic in r²SCAN, unlike the real metal; the moments lower that metal by about 40 meV per Y atom) and N₂ molecules.", "r²SCAN leaves the 4f electron of trivalent Ce at the Fermi level, which can make an insulator a metal. A partly filled 4f shell has several states in r²SCAN, and a calculation can end in one that is up to 0.1 eV per atom above the lowest.", "r²SCAN can give a metal moments that are too large, or that the real one lacks, and can choose the wrong order.", "The moment on Ce is the spin alone, without the orbital moment, which opposes the spin and is usually larger."], "caution": "Some of these results are doubtful; see the notes after them.", "structure": {"cell": {"a": 6.995, "b": 9.869, "c": 3.494}, "sites": [["Ce", "2a", 0, 0, 0], ["Y", "2b", 0.5, 0, 0], ["Y", "4f", 0.25, 0.25, 0.5], ["N", "4h", 0.2527, 0, 0.5], ["N", "4i", 0, 0.2501, 0]], "relaxed_in": "r²SCAN", "before_relaxation": {"source": "a calculated one from the Alexandria database", "space_group": "Cmmm", "cell": {"a": 7.002, "b": 9.873, "c": 3.504}, "sites": [["Ce", "2a", 0, 0, 0], ["Y", "2b", 0.5, 0, 0], ["Y", "4f", 0.25, 0.25, 0.5], ["N", "4h", 0.2494, 0, 0.5], ["N", "4i", 0, 0.2479, 0]]}}, "values": {"formation_energy_eV_per_atom": -1.882, "energy_above_hull_meV_per_atom": 13, "cohesive_energy_eV_per_atom": 6.32, "band_gap_eV": 0.0, "states_at_fermi_level_per_eV_per_atom": 0.41, "unenhanced_sommerfeld_coefficient_mJ_per_K2_per_mol_of_atoms": 0.96, "density_g_per_cm3": 6.37, "volume_Å3_per_atom": 15.08, "magnetic_order": "antiferromagnetic", "kind_of_order_is_decided_in_this_method": false, "net_moment_μB_per_formula_unit": 0.0, "dimensions_of_bonding": 3, "is_polar": false, "nearest_neighbours_Å": {"Y–N": 2.46, "Ce–N": 2.47}, "neighbours": {"Ce": "6 N (2 at 2.47 and 4 at 2.49 Å), 10 Y (8 at 3.49 and 2 at 3.50 Å) and 2 Ce at 3.49 Å [CeN₆ octahedron]", "Y1": "6 N (4 at 2.46 and 2 at 2.47 Å), 10 Y at 3.49 Å and 2 Ce at 3.50 Å [YN₆ octahedron]", "Y2": "6 N at 2.47 Å, 4 Ce at 3.49 Å and 8 Y (6 at 3.49 and 2 at 3.50 Å) [YN₆ octahedron]", "N1": "4 Y (2 at 2.46 and 2 at 2.47 Å) and 2 Ce at 2.49 Å", "N2": "5 Y at 2.47 Å and 1 Ce at 2.47 Å"}, "lowest_mixture_of_other_formulas": [{"formula": "YN", "space_group": "Fm-3m", "share_of_atoms": 0.75, "formation_energy_eV_per_atom": -1.959, "structure_is_from": "the Materials Project"}, {"formula": "CeN", "space_group": "Fm-3m", "share_of_atoms": 0.25, "formation_energy_eV_per_atom": -1.7, "structure_is_from": "the Materials Project"}], "energy_above_that_mixture_meV_per_atom": 13}, "notes_on_the_results": {"notes": ["Through its 6 N, Ce shares edges with 2 Ce and 10 Y, and corners with 6 Y. Through its 6 N, Y1 shares edges with 2 Ce and 10 Y, and corners with 6 Ce. Through its 6 N, Y2 shares edges with 4 Ce and 8 Y, and corners with 6 Y (Y–N–Y 179 to 180°).", "Another structure of this formula, one from Alexandria in space group P2/c, lies 2 meV per atom below the crystal, which counts as a tie, and has nearly the same volume.", "The magnetic order is undecided, since the lowest states are too close to rank with confidence."]}, "run_times": {"relaxation_and_ground_state": ["The learned potential PET-MAD, first guess at the structure, which DFT may not use (8 atoms): 9 s on 4 vCPUs (Intel Xeon).", "r²SCAN single point, 6 runs (8 atoms): from 8 s (250 k-points, light settings) to 15 s (300 k-points, spin-polarised, light settings) on 4 vCPUs (Intel Xeon), summing to 71 s.", "r²SCAN single point, 11 runs (spin-polarised): from 8 s (16 atoms, 128 k-points, light settings) to 32 s (32 atoms, 64 k-points, light settings) on 16 vCPUs (Intel Xeon), summing to 3.1 min.", "r²SCAN relaxation (8 atoms, 324 k-points, spin-polarised, 5 steps): 13 s on 16 vCPUs (Intel Xeon).", "r²SCAN single point with band energies (16 atoms, 396 k-points, bands at 186 k-points, spin-polarised): 40 s on 16 vCPUs (Intel Xeon).", "Together these used 69 vCPU-minutes."]}}